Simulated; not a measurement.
{"material": "amorphous Hf₄₃Ta₃₀Lu₂₇ oxide", "nominal_atomic_percent": {"Hf": 14.26, "Lu": 8.96, "O": 66.83, "Ta": 9.95}, "how_its_cells_were_made": "The learned potential PET-MAD-S 1.6 cooled 6 melts of about 99 atoms (starting temperature 4400 to 4500 K) at 96 to 99 K/ps, with its pressure corrected to DFT's, to 45% of their starting temperature, and then to 300 K in a few ps. VASP, in r²SCAN+rVV10 without spin, then relaxed each glass's atoms and volume at 0 K. Springs kept the hot anions from pairing. So fast a quench leaves more disorder than a real glass has, and the composition may really crystallise or unmix.", "cell": "Number 5 of 6. One cell's values scatter about the glass's.", "atoms_in_the_cell": {"Hf": 14, "Lu": 10, "O": 68, "Ta": 10}, "structure": {"method": "A learned potential's quench, last relaxed in r²SCAN+rVV10 by our DFT code.", "cubic_cell_side_angstrom": 10.916, "positions_angstrom": {"Hf": [[2.89, 10.42, 10.67], [6.35, 9.89, 10.04], [4.25, 5.65, 6.17], [8.47, 2.1, 9.45], [4.65, 1.58, 1.57], [9.05, 10.76, 1.12], [6.93, 7.38, 4.56], [1.68, 8.62, 6.06], [10.09, 9.99, 4.35], [4.57, 4.44, 3.29], [5.61, 9.25, 2.2], [6.49, 4.16, 0.54], [7.89, 4.66, 6.65], [7.26, 1.76, 3.93]], "Lu": [[1.72, 6.67, 8.94], [10.21, 2.0, 5.85], [1.59, 4.77, 1.38], [1.73, 1.55, 3.11], [9.93, 6.87, 3.52], [4.39, 10.52, 4.91], [4.23, 6.57, 0.42], [9.72, 5.06, 9.66], [5.23, 3.36, 8.73], [0.03, 10.35, 8.3]], "O": [[6.67, 1.79, 8.26], [0.5, 8.24, 4.33], [9.26, 1.08, 7.8], [2.44, 5.81, 10.7], [3.41, 2.98, 2.47], [2.8, 0.71, 1.38], [2.85, 7.01, 5.01], [1.71, 8.92, 8.14], [10.33, 4.71, 0.87], [7.82, 5.68, 0.04], [8.24, 3.04, 0.44], [9.44, 8.92, 7.63], [5.66, 8.96, 4.19], [1.6, 0.67, 9.6], [8.6, 6.24, 7.98], [5.82, 8.24, 8.69], [0.92, 7.05, 2.08], [8.21, 0.5, 2.82], [3.87, 8.13, 2.1], [10.26, 1.41, 1.06], [3.64, 9.36, 6.52], [1.04, 1.88, 7.26], [0.32, 5.51, 4.39], [5.75, 8.1, 0.28], [4.07, 3.74, 5.19], [3.26, 2.76, 8.09], [2.44, 4.74, 6.62], [5.38, 0.34, 3.0], [10.89, 0.9, 4.06], [8.74, 3.12, 3.31], [8.67, 0.3, 5.39], [1.7, 9.19, 0.73], [2.99, 1.28, 5.01], [6.06, 0.86, 5.55], [5.83, 4.73, 7.09], [0.72, 6.86, 6.82], [0.35, 10.13, 6.11], [9.34, 7.42, 1.45], [10.86, 7.08, 10.13], [4.43, 10.45, 9.09], [9.93, 4.14, 6.63], [3.31, 8.26, 9.99], [10.31, 9.6, 2.25], [8.22, 5.77, 4.96], [0.83, 4.63, 8.64], [8.7, 8.44, 4.34], [6.78, 7.69, 6.48], [3.64, 6.84, 7.71], [5.45, 2.47, 10.85], [3.08, 5.73, 2.69], [1.1, 3.21, 5.17], [7.87, 2.71, 5.83], [6.03, 2.92, 2.68], [10.22, 9.77, 10.5], [7.38, 9.55, 1.15], [2.07, 3.17, 10.8], [4.94, 10.57, 0.58], [2.64, 9.45, 4.04], [7.11, 10.11, 7.93], [6.86, 7.43, 2.48], [0.62, 3.21, 2.53], [10.38, 2.74, 9.62], [5.53, 5.34, 1.76], [5.36, 5.95, 4.53], [7.82, 0.4, 10.37], [7.96, 8.34, 9.92], [7.99, 3.9, 8.74], [5.32, 4.99, 10.08]], "Ta": [[2.59, 2.69, 6.2], [0.05, 8.35, 0.64], [2.4, 7.66, 3.27], [1.35, 2.7, 9.22], [7.6, 7.42, 0.7], [4.06, 8.69, 8.28], [7.43, 0.69, 6.88], [9.8, 3.08, 1.77], [0.59, 5.1, 6.13], [7.91, 8.01, 7.97]]}}, "density": {"method": "The volume that VASP's r²SCAN+rVV10 gave after the learned potential's quench.", "known_error": "It was 4% from the measured density (root mean square) in 45 oxide glasses and dense films.", "g_per_cm3": 9.12}, "thermal_conductivity": {"method": "Calculated by the harmonic theory of Allen and Feldman, in r²SCAN+rVV10 without spin, by our plane-wave PAW DFT code. That relaxed the cell's atoms again at its volume, to 0.003 eV/Å, and found its force constants by perturbation theory, at 500 eV and Γ. They were interpolated to 4×4×4 wavevectors, with the long-ranged forces of the Born charges. A mode's diffusivity sums its couplings to the others by the heat flux, and we gave that sum's delta function a Gaussian's standard deviation of 1 meV, which is four spacings of the lower half of the modes. The modes have Bose–Einstein statistics, and the structure is frozen at every temperature. Anharmonicity, the long free paths of sound waves, any electrons' heat and a film's interfaces are left out.", "known_error": "It usually reads low, and it failed its check on films. For about 55 bulk oxide glasses at room temperature, it gave a median 0.8 of the measured value, and 0.65 to 1.1 for eight in ten. About a quarter of those were measured as diffusivities, which we multiplied by our own heat capacities. For 19 oxide and nitride films the median was 0.8 too, but that range was 0.5 to 1.6, and it predicted the changes between one laboratory's films no better than assuming none. In–Zn and In–Ga–Zn oxides read 0.45 to 0.75, and no oxide of Hf or Zr could be checked. Other temperatures are nearly unchecked, and the cold values can be much lower still, as Si₃N₄'s was at 100 K.", "at_300_k_w_per_m_k": 0.798, "along_x_y_and_z_at_300_k_w_per_m_k": [0.761, 0.812, 0.82], "by_temperature_w_per_m_k": {"100 K": 0.401, "150 K": 0.547, "200 K": 0.658, "250 K": 0.739, "300 K": 0.798, "400 K": 0.872, "500 K": 0.914, "600 K": 0.939}}, "dielectric_response": {"method": "Perturbation theory in r²SCAN+rVV10 by our DFT code, on a shifted 2×2×2 mesh, with the ions' part from the harmonic modes at Γ. One soft mode can dominate that part in a cell.", "known_error": "These weren't themselves checked against measurements. In 356 oxide cells both constants were a median 2% above those of a method in VASP, whose static constant erred by about 25% against measured oxides. That one was 1.6 to 1.8 times too high for five of nine films with much La or Zr, and only 0.4 to 0.6 of the four highest measured constants, those of Nb₂O₅, SrTa₂O₆, LaLuO₃ and a bismuth borate.", "electronic_dielectric_constant": 4.31, "static_dielectric_constant": 20.7, "mean_born_charges_e": {"Hf": 5.05, "Lu": 3.95, "O": -2.47, "Ta": 5.75}}, "run_times": ["r²SCAN+rVV10 relaxation, perturbation theory with a field and Allen–Feldman sums in our DFT code (102 atoms): 823 s on 16 vCPUs (AMD EPYC)."]}